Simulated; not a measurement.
{"formula": "Mg2Sn2As3P", "space_group": "C2", "property": "Pockels effect", "method": {"name": "r²SCAN perturbation theory for χ⁽²⁾, the Raman tensors and the Born charges, and r²SCAN+rVV10 finite displacements for the vibrations at Γ, in a clamped cell at 0 K and at low optical frequency", "program": "The DFT code, with our own scripts for combining those by Veithen, Gonze and Ghosez's formula", "known_error": "In our tests on three crystals whose gaps in r²SCAN are under 1.5 eV, CdSe's r was 0.9 times the measured one, GaAs's 1.4 times, and CuCl's had the wrong sign."}, "notes": ["r is in Voigt's notation, with x along a, y along b and z normal to both. Symmetry gives the entries that aren't listed, and all change sign in the inverted crystal.", "Each largest value is over all polarisations of the light and directions of the field. The field's sense, which isn't given, is the one that makes r positive, and its parts' signs follow that.", "A field E changes the refractive index n by −n³rE/2.", "The electrons' and the ions' parts are given for the six largest entries only.", "The values leave out spin–orbit coupling.", "The remaining notes are on the crystal's structure and ground state.", "The gap in r²SCAN+rVV10 is typically 20 to 30% too narrow, by our tests."], "values": {"largest_r_pm_per_V": 4.03, "largest_n3r_pm_per_V": 113, "largest_n3r_over_the_permittivity_along_the_field_pm_per_V": 9.75, "of_the_largest_r": {"light_polarised": "at θ = 72° from z and φ = 141° from x", "field": "at θ = 75° from z and φ = 147° from x", "electrons_part_pm_per_V": 5.03, "ions_part_pm_per_V": -1.0, "clamped_permittivity_along_the_field": 11.6, "vibrations_that_give_most": [{"frequency_cm-1": 322, "part_pm_per_V": -0.41, "kinetic_energy": "86% on P and 12% on Sn"}, {"frequency_cm-1": 286, "part_pm_per_V": -0.22, "kinetic_energy": "72% on Mg and 27% on As"}, {"frequency_cm-1": 344, "part_pm_per_V": -0.19, "kinetic_energy": "58% on P and 37% on Mg"}]}, "r_pm_per_V": {"r61": -2.68, "r43": 2.62, "r12": -2.55, "r32": 2.5, "r41": 2.46, "r63": 2.27, "r52": 2.2, "r22": 0.17}, "electrons_parts_pm_per_V": {"r61": -3.43, "r43": 3.18, "r12": -3.28, "r32": 3.06, "r41": 2.9, "r63": 2.58}, "ions_parts_pm_per_V": {"r61": 0.74, "r43": -0.56, "r12": 0.72, "r32": -0.57, "r41": -0.44, "r63": -0.32}, "refractive_indices_for_light_polarised": {"along b": 2.996, "at θ = 23° from z and φ = 180° from x": 3.0, "at θ = 67° from z and φ = 0° from x": 3.114}}, "structure": {"cell": {"a": 13.186, "b": 6.044, "c": 6.004, "beta": 116.86}, "sites": [["Mg", "4c", 0.121, 0, 0.8629], ["Sn", "4c", 0.1242, 0.5105, 0.3777], ["As", "2a", 0, 0.2578, 0], ["As", "4c", 0.2502, 0.2579, 0.7533], ["P", "2b", 0, 0.7493, 0.5]], "relaxed_in": "r²SCAN+rVV10", "starting_structure": "a calculated one from the Open Quantum Materials Database"}, "ground_state": {"method": "r²SCAN+rVV10", "program": "dft", "energy_above_hull_meV_per_atom": 2, "magnetic_order": "none"}, "notes_on_the_results": {"notes": ["The electrons' response keeps r²SCAN's own gap, which is about 1.2 eV on its k-mesh, though a mesh can miss the band edges. The cell is clamped, as above its acoustic resonances, so the part that a piezoelectric strain adds is left out.", "The product n³r is largest for about the same light and field as r.", "The ratio of n³r to the clamped permittivity along the field is largest for about the same light and field as r."]}, "run_times": {"this_property": ["r²SCAN DFPT Raman tensors and χ⁽²⁾ with their ground state (8 atoms, 4×4×4 k-mesh, 9×9×9 k-mesh for the density and further k-points of its own for the field's response): 15 min on 16 vCPUs (AMD EPYC).", "r²SCAN+rVV10 finite-difference Γ-point phonons with their ground state (8 atoms, 120 k-points): 88 s on 16 vCPUs (AMD EPYC).", "r²SCAN DFPT permittivity and Born charges with their ground state (8 atoms, 120 k-points, 8×8×8 k-mesh for the density and further k-points of its own for the field's response): 5.4 min on 16 vCPUs (Intel Xeon).", "Together these used 5.7 vCPU-hours."]}}